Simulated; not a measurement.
{"formula": "ScNiC2", "space_group": "P4/nmm", "property": "electron–phonon coupling and superconductivity", "method": {"name": "Harmonic phonons and their coupling to the electrons by linear response in r²SCAN, without spin–orbit coupling, and then the isotropic Eliashberg equations, with an assumed μ* of 0.13, the conventional value (arXiv:cond-mat/9604124), which we take at the phonons' root mean square energy", "program": "dft", "known_error": "In our tests on 39 superconductors it gave 0.3 to 5.5 times the measured transition temperature, and typically 1.3 times, on 20 its λ was typically 1.5 times the value inferred from experiment, and a few metals that hardly superconduct, or don't, got transitions of up to 12 K."}, "notes": ["The mesh of phonons stands for a supercell 12 Å wide. The electrons' smearing of 0.4 eV, with which the phonons were calculated, can hide a weak charge-density wave. For the sums over the Fermi surface, the phonons and their coupling were interpolated onto a much denser mesh.", "In our test, V and two compounds of Ni got three to five times their measured transitions, and other crystals that are rich in V, Cr or Ni may too.", "Our own script gets the gap at 0 K, which is Δ and not 2Δ, from the isotropic transition by Mitrović's fit, the coherence length from that gap, and the penetration depth from λ and the plasma energy, as means over directions for a crystal without defects.", "The remaining notes are on the crystal's structure and ground state.", "A real form can lie above another if it is made at high pressure or temperature. DFT can also misrank two forms, as r²SCAN puts rutile above anatase, and hcp Co above bcc."], "caution": "Some of these results are doubtful; see the notes after them.", "values": {"electron_phonon_coupling_lambda": 0.49, "lambda_by_the_element_that_moves": {"Sc": 0.1, "Ni": 0.19, "C": 0.2}, "three_lowest_branches_share_of_lambda_percent": 29, "most_strongly_coupled_share_of_the_zone_that_gives_half_of_lambda_percent": 38, "superconducting_temperature_K": 1.9, "superconducting_temperature_at_other_mu_star_K": {"0.10": 3.4, "0.16": 0.96}, "superconducting_temperature_anisotropic_K": 3.8, "superconducting_temperature_by_mcmillans_formula_K": 2.3, "superconducting_temperature_by_allen_and_dynes_formula_K": 2.3, "superconducting_gap_meV": 0.29, "gap_spread_percent": 87, "london_penetration_depth_nm": 62, "coherence_length_nm": 170, "sommerfeld_coefficient_with_phonon_enhancement_mJ_per_K2_per_mol_of_formula_units": 6.6, "states_of_both_spins_at_fermi_level_per_eV_per_atom": 0.47, "plasma_energy_eV": 3.9, "root_mean_square_fermi_speed_1e6_m_per_s": 0.35, "coupling_weighted_logarithmic_mean_phonon_energy_meV": 30, "coupling_weighted_root_mean_square_phonon_energy_meV": 43, "lambda_times_mean_square_phonon_energy_meV2": 900, "phonon_energy_below_which_half_of_lambda_lies_meV": 30, "highest_phonon_energy_meV": 170}, "structure": {"origin_choice": 2, "cell": {"a": 3.347, "c": 7.257}, "sites": [["Sc", "2c", 0.25, 0.25, 0.3429], ["Ni", "2a", 0.75, 0.25, 0], ["C", "2c", 0.25, 0.25, 0.6466], ["C", "2c", 0.25, 0.25, 0.8355]], "relaxed_in": "r²SCAN", "starting_structure": "a calculated one from the Materials Project"}, "ground_state": {"method": "r²SCAN", "program": "dft", "energy_above_hull_meV_per_atom": 19, "magnetic_order": "none"}, "notes_on_the_results": {"notes": ["The density of states is averaged over much less than 0.1 eV, and a mean over that range differs from it.", "The anisotropic transition temperature is from equations that let the gap vary over the Fermi surface, and follow the density of states away from the Fermi level. At a quarter of that temperature, the middle 90% of the states at the Fermi level have gaps of 0.28 to 0.70 meV, a spread of 87% of their mean.", "With an eighth of the points on the mesh for the Fermi surface, λ comes out within 1%, and the transition within 0.1 K. The full mesh's density of states is within 3% of the converged one. The phonons' own mesh wasn't refined. At q = (0, 0, 0.5), q = (0.5, 0, 0.5) and q = (0.5, 0.5, 0.5) in the reciprocal axes of the cell that is given, where a distortion would double the primitive cell, the phonons are merely interpolated, so an instability there could be missed.", "The remaining notes are on the crystal's structure and ground state.", "The crystal lies 19 meV per atom above another structure of this formula, one built by analogy with a form of LuNiC₂, in space group Amm2."]}, "run_times": {"this_property": ["r²SCAN single point, 2 runs (8 atoms): 5 s (100 k-points) and 10 s (1,152 k-points) on 4 vCPUs (AMD EPYC).", "r²SCAN relaxation (8 atoms, 486 k-points, 5 steps): 12 s on 4 vCPUs (AMD EPYC).", "r²SCAN DFPT electron–phonon coupling with its ground state, Boltzmann resistivity and Eliashberg equations (8 atoms, 432 k-points, 16-point q-mesh, 8,192-point fine k- and q-mesh): 18 min on 60 vCPUs (Intel Xeon).", "Together these used 18 vCPU-hours."]}}